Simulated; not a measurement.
{"series": "Fluorite oxides with 2 In on cation sites and 1 anion vacancy, in a cell of 32 formula units, as a (001) film at -2% strain", "what_changes": "the host", "about": "These values are gathered from the members' own records, and the series may have further members that aren't given here. A pair of members is compared in the methods that have both. The methods disagree on it if two put it in opposite orders, each by more than any stated margin, and it's otherwise too close to tell if one is within that margin. Signs are counted likewise. A percentage is null where the mean size is within the margin. Agreement between methods doesn't show that they're right.", "quantities": [{"quantity": "the monoclinic (P2₁/c) phase's energy over that of the polar phase in the film's named orientation, in meV per formula unit", "methods_and_checks": ["DFT, from structures that the learned potential PET-MAD proposed. Each semilocal functional has its own relaxations, and any other method is a single point on those of r²SCAN+rVV10. A film is a bulk cell, strained from its own composition's stress-free polar phase. This phase takes its lowest orientation on that plane in r²SCAN+rVV10, while the polar one that it's set against isn't turned. The other methods mostly keep that orientation, which needn't be their lowest. The nearest checks against measurements follow, for r²SCAN+rVV10. The tetragonal phase's energy over the monoclinic's at 0 K, against the heats of that change in hot HfO2 and ZrO2: 28% too high on 2 values (mark 30%); the change is 98% off. This missed our marks. Whether the dopants with which one lab found a high remanent polarisation (Y, La, Sr, Ba, Nd, Sm and Er) favour polar over monoclinic HfO2, at 6.25%, more than those with a low one (Al, Ga, In, Mg, Co and Ni): 42 of 42 pairs go the right way. This met our marks. The order within either group wasn't tested. Which way HfO2's phases move with more Y, Sr, Ba, Mg or Ce, against experiment: 5 of 6 go the right way. This met our marks. The wrong one is Mg's."], "members": [{"member": "HfO2", "r²SCAN+rVV10": -35.0, "r²SCAN": -50.3, "PBEsol": -48.4, "LDA": -37.7, "HSE06": -55.2}, {"member": "ZrO2", "r²SCAN+rVV10": -25.0, "r²SCAN": -39.4, "PBEsol": -39.2, "LDA": -25.8, "HSE06": -47.9}], "agreement": {"margin": 2.0, "all methods": {"on_each_member's_sign": {"agree": 2, "disagree": 0}, "on_each_pair's_order": {"agree": 1, "disagree": 0}}, "r²SCAN against r²SCAN+rVV10": {"on_each_member's_sign": {"agree": 2, "disagree": 0}, "on_each_pair's_order": {"agree": 1, "disagree": 0}, "mean_difference": -14.8, "mean_absolute_difference_as_percent_of_the_mean_size": 49.5, "mean_absolute_difference_in_changes_between_members_as_percent_of_their_mean_size": 9.0}, "PBEsol against r²SCAN+rVV10": {"on_each_member's_sign": {"agree": 2, "disagree": 0}, "on_each_pair's_order": {"agree": 1, "disagree": 0}, "mean_difference": -13.8, "mean_absolute_difference_as_percent_of_the_mean_size": 46.0, "mean_absolute_difference_in_changes_between_members_as_percent_of_their_mean_size": 8.0}, "LDA against r²SCAN+rVV10": {"on_each_member's_sign": {"agree": 2, "disagree": 0}, "on_each_pair's_order": {"agree": 1, "disagree": 0}, "mean_difference": -1.75, "mean_absolute_difference_as_percent_of_the_mean_size": 5.8, "mean_absolute_difference_in_changes_between_members_as_percent_of_their_mean_size": 19.0}, "HSE06 against r²SCAN+rVV10": {"on_each_member's_sign": {"agree": 2, "disagree": 0}, "on_each_pair's_order": {"agree": 1, "disagree": 0}, "mean_difference": -21.6, "mean_absolute_difference_as_percent_of_the_mean_size": 71.8, "mean_absolute_difference_in_changes_between_members_as_percent_of_their_mean_size": 27.0}}}, {"quantity": "the tetragonal (P4₂/nmc) phase's energy over that of the polar phase in the film's named orientation, in meV per formula unit", "methods_and_checks": ["DFT, from structures that the learned potential PET-MAD proposed. Each semilocal functional has its own relaxations, and any other method is a single point on those of r²SCAN+rVV10. A film is a bulk cell, strained from its own composition's stress-free polar phase. This phase takes its lowest orientation on that plane in r²SCAN+rVV10, while the polar one that it's set against isn't turned. The other methods mostly keep that orientation, which needn't be their lowest. The nearest checks against measurements follow, for r²SCAN+rVV10. The tetragonal phase's energy over the monoclinic's at 0 K, against the heats of that change in hot HfO2 and ZrO2: 28% too high on 2 values (mark 30%); the change is 98% off. This missed our marks. Whether the dopants with which one lab found a high remanent polarisation (Y, La, Sr, Ba, Nd, Sm and Er) favour polar over monoclinic HfO2, at 6.25%, more than those with a low one (Al, Ga, In, Mg, Co and Ni): 42 of 42 pairs go the right way. This met our marks. The order within either group wasn't tested. Which way HfO2's phases move with more Y, Sr, Ba, Mg or Ce, against experiment: 5 of 6 go the right way. This met our marks. The wrong one is Mg's."], "members": [{"member": "HfO2", "note": "Its own record lists a doubt. The cell that is listed as tetragonal is so only on average. It has distorted with the cell's own period, and only 53% of the Hf and Zr that could have eight bonds keep them. An undistorted tetragonal phase would lie higher.", "r²SCAN+rVV10": 45.0, "r²SCAN": 46.6, "PBEsol": 38.3, "LDA": 31.8, "HSE06": 38.1}, {"member": "ZrO2", "r²SCAN+rVV10": 1.5, "r²SCAN": 8.4, "PBEsol": 1.0, "LDA": -19.2, "HSE06": 8.1}], "agreement": {"margin": 2.0, "all methods": {"on_each_member's_sign": {"agree": 1, "disagree": 1}, "on_each_pair's_order": {"agree": 1, "disagree": 0}}, "r²SCAN against r²SCAN+rVV10": {"on_each_member's_sign": {"agree": 1, "disagree": 0, "too_close_to_tell": 1}, "on_each_pair's_order": {"agree": 1, "disagree": 0}, "mean_difference": 4.25, "mean_absolute_difference_as_percent_of_the_mean_size": 18.3, "mean_absolute_difference_in_changes_between_members_as_percent_of_their_mean_size": 12.2}, "PBEsol against r²SCAN+rVV10": {"on_each_member's_sign": {"agree": 1, "disagree": 0, "too_close_to_tell": 1}, "on_each_pair's_order": {"agree": 1, "disagree": 0}, "mean_difference": -3.6, "mean_absolute_difference_as_percent_of_the_mean_size": 15.5, "mean_absolute_difference_in_changes_between_members_as_percent_of_their_mean_size": 14.3}, "LDA against r²SCAN+rVV10": {"on_each_member's_sign": {"agree": 1, "disagree": 0, "too_close_to_tell": 1}, "on_each_pair's_order": {"agree": 1, "disagree": 0}, "mean_difference": -16.9, "mean_absolute_difference_as_percent_of_the_mean_size": 72.9, "mean_absolute_difference_in_changes_between_members_as_percent_of_their_mean_size": 17.2}, "HSE06 against r²SCAN+rVV10": {"on_each_member's_sign": {"agree": 1, "disagree": 0, "too_close_to_tell": 1}, "on_each_pair's_order": {"agree": 1, "disagree": 0}, "mean_difference": -0.15, "mean_absolute_difference_as_percent_of_the_mean_size": 29.0, "mean_absolute_difference_in_changes_between_members_as_percent_of_their_mean_size": 31.0}}}, {"quantity": "the best-oriented polar phase's energy over that of the polar phase in the film's named orientation, in meV per formula unit", "methods_and_checks": ["DFT, from structures that the learned potential PET-MAD proposed. Each semilocal functional has its own relaxations, and any other method is a single point on those of r²SCAN+rVV10. A film is a bulk cell, strained from its own composition's stress-free polar phase. This phase takes its lowest orientation on that plane in r²SCAN+rVV10, while the polar one that it's set against isn't turned. The other methods mostly keep that orientation, which needn't be their lowest. The nearest checks against measurements follow, for r²SCAN+rVV10. The tetragonal phase's energy over the monoclinic's at 0 K, against the heats of that change in hot HfO2 and ZrO2: 28% too high on 2 values (mark 30%); the change is 98% off. This missed our marks. Whether the dopants with which one lab found a high remanent polarisation (Y, La, Sr, Ba, Nd, Sm and Er) favour polar over monoclinic HfO2, at 6.25%, more than those with a low one (Al, Ga, In, Mg, Co and Ni): 42 of 42 pairs go the right way. This met our marks. The order within either group wasn't tested. Which way HfO2's phases move with more Y, Sr, Ba, Mg or Ce, against experiment: 5 of 6 go the right way. This met our marks. The wrong one is Mg's."], "members": [{"member": "HfO2", "r²SCAN+rVV10": -25.6, "r²SCAN": -24.6, "PBEsol": -24.4, "LDA": -25.8, "HSE06": -34.6}, {"member": "ZrO2", "r²SCAN+rVV10": -24.7, "r²SCAN": -23.2, "PBEsol": -23.4, "LDA": -25.3, "HSE06": -22.1}], "agreement": {"margin": 2.0, "all methods": {"on_each_member's_sign": {"agree": 2, "disagree": 0}, "on_each_pair's_order": {"agree": 0, "disagree": 0, "too_close_to_tell": 1}}, "r²SCAN against r²SCAN+rVV10": {"on_each_member's_sign": {"agree": 2, "disagree": 0}, "on_each_pair's_order": {"agree": 0, "disagree": 0, "too_close_to_tell": 1}, "mean_difference": 1.25, "mean_absolute_difference_as_percent_of_the_mean_size": 5.0, "mean_absolute_difference_in_changes_between_members_as_percent_of_their_mean_size": null}, "PBEsol against r²SCAN+rVV10": {"on_each_member's_sign": {"agree": 2, "disagree": 0}, "on_each_pair's_order": {"agree": 0, "disagree": 0, "too_close_to_tell": 1}, "mean_difference": 1.25, "mean_absolute_difference_as_percent_of_the_mean_size": 5.0, "mean_absolute_difference_in_changes_between_members_as_percent_of_their_mean_size": null}, "LDA against r²SCAN+rVV10": {"on_each_member's_sign": {"agree": 2, "disagree": 0}, "on_each_pair's_order": {"agree": 0, "disagree": 0, "too_close_to_tell": 1}, "mean_difference": -0.4, "mean_absolute_difference_as_percent_of_the_mean_size": 1.6, "mean_absolute_difference_in_changes_between_members_as_percent_of_their_mean_size": null}, "HSE06 against r²SCAN+rVV10": {"on_each_member's_sign": {"agree": 2, "disagree": 0}, "on_each_pair's_order": {"agree": 0, "disagree": 0, "too_close_to_tell": 1}, "mean_difference": -3.2, "mean_absolute_difference_as_percent_of_the_mean_size": 23.1, "mean_absolute_difference_in_changes_between_members_as_percent_of_their_mean_size": null}}}, {"quantity": "the polar phase's gap, in eV", "methods_and_checks": ["DFT, from structures that the learned potential PET-MAD proposed. Each semilocal functional has its own relaxations, and any other method is a single point on those of r²SCAN+rVV10. A film is a bulk cell, strained from its own composition's stress-free polar phase. The gap counts a defect's level. The nearest checks against measurements follow. The HSE06 gap, against a film of Hf0.5Zr0.5O2: 6% too high on 1 value (mark 10%). This met our marks."], "members": [{"member": "HfO2", "r²SCAN+rVV10": 3.91, "r²SCAN": 3.99, "PBEsol": 3.47, "LDA": 3.44, "HSE06": 5.05}, {"member": "ZrO2", "r²SCAN+rVV10": 3.83, "r²SCAN": 3.9, "PBEsol": 3.41, "LDA": 3.4, "HSE06": 4.95}], "agreement": {"margin": 0.03, "all methods": {"on_each_member's_sign": {"agree": 2, "disagree": 0}, "on_each_pair's_order": {"agree": 1, "disagree": 0}}, "r²SCAN against r²SCAN+rVV10": {"on_each_member's_sign": {"agree": 2, "disagree": 0}, "on_each_pair's_order": {"agree": 1, "disagree": 0}, "mean_difference": 0.075, "mean_absolute_difference_as_percent_of_the_mean_size": 1.9, "mean_absolute_difference_in_changes_between_members_as_percent_of_their_mean_size": 12.5}, "PBEsol against r²SCAN+rVV10": {"on_each_member's_sign": {"agree": 2, "disagree": 0}, "on_each_pair's_order": {"agree": 1, "disagree": 0}, "mean_difference": -0.43, "mean_absolute_difference_as_percent_of_the_mean_size": 11.1, "mean_absolute_difference_in_changes_between_members_as_percent_of_their_mean_size": 25.0}, "LDA against r²SCAN+rVV10": {"on_each_member's_sign": {"agree": 2, "disagree": 0}, "on_each_pair's_order": {"agree": 1, "disagree": 0}, "mean_difference": -0.45, "mean_absolute_difference_as_percent_of_the_mean_size": 11.6, "mean_absolute_difference_in_changes_between_members_as_percent_of_their_mean_size": 50.0}, "HSE06 against r²SCAN+rVV10": {"on_each_member's_sign": {"agree": 2, "disagree": 0}, "on_each_pair's_order": {"agree": 1, "disagree": 0}, "mean_difference": 1.13, "mean_absolute_difference_as_percent_of_the_mean_size": 29.2, "mean_absolute_difference_in_changes_between_members_as_percent_of_their_mean_size": 25.0}}}, {"quantity": "the barrier to uniform reversal by the tetragonal structure, in meV per formula unit", "methods_and_checks": ["DFT, from structures that the learned potential PET-MAD proposed. Each semilocal functional has its own relaxations, and any other method is a single point on those of r²SCAN+rVV10. A film is a bulk cell, strained from its own composition's stress-free polar phase. A barrier is its top over the starting state, so it leaves out the larger climb from any lower structure on the way. Barriers have no measured values. The nearest checks against measurements follow, for r²SCAN+rVV10. The steepest slope of a uniform reversal's energy against its polarisation, on the route where it's least, against the coercive fields along c of (111) HfO2 films with Ce, Y or Zr: 7.7 times as large on 5 values (mark 50%). This missed our marks. Films switch by nuclei and moving walls."], "members": [{"member": "HfO2", "r²SCAN+rVV10": 64.3, "r²SCAN": 65.3, "PBEsol": 59.1, "LDA": 55.5, "HSE06": 58.3}, {"member": "ZrO2", "r²SCAN+rVV10": 30.7, "r²SCAN": 31.1, "PBEsol": 28.9, "LDA": 23.6, "HSE06": 29.0}], "agreement": {"margin": 2.0, "all methods": {"on_each_member's_sign": {"agree": 2, "disagree": 0}, "on_each_pair's_order": {"agree": 1, "disagree": 0}}, "r²SCAN against r²SCAN+rVV10": {"on_each_member's_sign": {"agree": 2, "disagree": 0}, "on_each_pair's_order": {"agree": 1, "disagree": 0}, "mean_difference": 0.7, "mean_absolute_difference_as_percent_of_the_mean_size": 1.5, "mean_absolute_difference_in_changes_between_members_as_percent_of_their_mean_size": 1.8}, "PBEsol against r²SCAN+rVV10": {"on_each_member's_sign": {"agree": 2, "disagree": 0}, "on_each_pair's_order": {"agree": 1, "disagree": 0}, "mean_difference": -3.5, "mean_absolute_difference_as_percent_of_the_mean_size": 7.4, "mean_absolute_difference_in_changes_between_members_as_percent_of_their_mean_size": 10.1}, "LDA against r²SCAN+rVV10": {"on_each_member's_sign": {"agree": 2, "disagree": 0}, "on_each_pair's_order": {"agree": 1, "disagree": 0}, "mean_difference": -7.95, "mean_absolute_difference_as_percent_of_the_mean_size": 16.7, "mean_absolute_difference_in_changes_between_members_as_percent_of_their_mean_size": 5.1}, "HSE06 against r²SCAN+rVV10": {"on_each_member's_sign": {"agree": 2, "disagree": 0}, "on_each_pair's_order": {"agree": 1, "disagree": 0}, "mean_difference": -3.85, "mean_absolute_difference_as_percent_of_the_mean_size": 8.1, "mean_absolute_difference_in_changes_between_members_as_percent_of_their_mean_size": 12.8}}}, {"quantity": "the barrier to uniform reversal across the cation planes, in meV per formula unit", "methods_and_checks": ["DFT, from structures that the learned potential PET-MAD proposed. Each semilocal functional has its own relaxations, and any other method is a single point on those of r²SCAN+rVV10. A film is a bulk cell, strained from its own composition's stress-free polar phase. A barrier is its top over the starting state, so it leaves out the larger climb from any lower structure on the way. Barriers have no measured values. The nearest checks against measurements follow, for r²SCAN+rVV10. The steepest slope of a uniform reversal's energy against its polarisation, on the route where it's least, against the coercive fields along c of (111) HfO2 films with Ce, Y or Zr: 7.7 times as large on 5 values (mark 50%). This missed our marks. Films switch by nuclei and moving walls."], "members": [{"member": "HfO2", "note": "Its own record lists a doubt. In LDA the band across the cation planes settled on another way than in r²SCAN+rVV10, so its top (159.3 meV per formula unit) isn't counted as this route's barrier.", "r²SCAN+rVV10": 162.1, "r²SCAN": 169.7, "PBEsol": 158.0, "HSE06": 178.3}, {"member": "ZrO2", "note": "Its own record lists a doubt. In LDA the band across the cation planes settled on another way than in r²SCAN+rVV10, so its top (126.7 meV per formula unit) isn't counted as this route's barrier.", "r²SCAN+rVV10": 132.2, "r²SCAN": 140.0, "PBEsol": 132.0, "HSE06": 156.8}], "agreement": {"margin": 2.0, "all methods": {"on_each_member's_sign": {"agree": 2, "disagree": 0}, "on_each_pair's_order": {"agree": 1, "disagree": 0}}, "r²SCAN against r²SCAN+rVV10": {"on_each_member's_sign": {"agree": 2, "disagree": 0}, "on_each_pair's_order": {"agree": 1, "disagree": 0}, "mean_difference": 7.7, "mean_absolute_difference_as_percent_of_the_mean_size": 5.2, "mean_absolute_difference_in_changes_between_members_as_percent_of_their_mean_size": 0.7}, "PBEsol against r²SCAN+rVV10": {"on_each_member's_sign": {"agree": 2, "disagree": 0}, "on_each_pair's_order": {"agree": 1, "disagree": 0}, "mean_difference": -2.15, "mean_absolute_difference_as_percent_of_the_mean_size": 1.5, "mean_absolute_difference_in_changes_between_members_as_percent_of_their_mean_size": 13.0}, "HSE06 against r²SCAN+rVV10": {"on_each_member's_sign": {"agree": 2, "disagree": 0}, "on_each_pair's_order": {"agree": 1, "disagree": 0}, "mean_difference": 20.4, "mean_absolute_difference_as_percent_of_the_mean_size": 13.9, "mean_absolute_difference_in_changes_between_members_as_percent_of_their_mean_size": 28.1}}}, {"quantity": "the barrier on the lowest free path found, in meV per formula unit", "methods_and_checks": ["DFT, from structures that the learned potential PET-MAD proposed. Each semilocal functional has its own relaxations, and any other method is a single point on those of r²SCAN+rVV10. A film is a bulk cell, strained from its own composition's stress-free polar phase. A barrier is its top over the starting state, so it leaves out the larger climb from any lower structure on the way. On a free path the rows of atoms needn't reverse in step, so its barrier depends on the cell's size. The main method is r²SCAN+rVV10. The other methods have only the saddle that is highest in the main one. Barriers have no measured values. The nearest checks against measurements follow, for r²SCAN+rVV10. The steepest slope of a uniform reversal's energy against its polarisation, on the route where it's least, against the coercive fields along c of (111) HfO2 films with Ce, Y or Zr: 7.7 times as large on 5 values (mark 50%). This missed our marks. Films switch by nuclei and moving walls."], "members": [{"member": "HfO2", "note": "Its own record lists a doubt. In r²SCAN no saddle was found near the free path's top, so it has no value there.", "r²SCAN+rVV10": 37.0, "PBEsol": 35.9, "LDA": 35.1, "HSE06": 41.1}, {"member": "ZrO2", "r²SCAN+rVV10": 28.1, "r²SCAN": 29.1, "PBEsol": 26.2, "LDA": 19.8, "HSE06": 27.3}], "agreement": {"margin": 2.0, "all methods": {"on_each_member's_sign": {"agree": 2, "disagree": 0}, "on_each_pair's_order": {"agree": 1, "disagree": 0}}, "PBEsol against r²SCAN+rVV10": {"on_each_member's_sign": {"agree": 2, "disagree": 0}, "on_each_pair's_order": {"agree": 1, "disagree": 0}, "mean_difference": -1.5, "mean_absolute_difference_as_percent_of_the_mean_size": 4.6, "mean_absolute_difference_in_changes_between_members_as_percent_of_their_mean_size": 9.0}, "LDA against r²SCAN+rVV10": {"on_each_member's_sign": {"agree": 2, "disagree": 0}, "on_each_pair's_order": {"agree": 1, "disagree": 0}, "mean_difference": -5.1, "mean_absolute_difference_as_percent_of_the_mean_size": 15.7, "mean_absolute_difference_in_changes_between_members_as_percent_of_their_mean_size": 71.9}, "HSE06 against r²SCAN+rVV10": {"on_each_member's_sign": {"agree": 2, "disagree": 0}, "on_each_pair's_order": {"agree": 1, "disagree": 0}, "mean_difference": 1.65, "mean_absolute_difference_as_percent_of_the_mean_size": 7.5, "mean_absolute_difference_in_changes_between_members_as_percent_of_their_mean_size": 55.1}}}, {"quantity": "the polarisation that reverses by the tetragonal structure, in μC/cm²", "methods_and_checks": ["DFT, from structures that the learned potential PET-MAD proposed. Each semilocal functional has its own relaxations, and any other method is a single point on those of r²SCAN+rVV10. A film is a bulk cell, strained from its own composition's stress-free polar phase. The nearest checks against measurements follow, for r²SCAN+rVV10. The polarisation by the tetragonal route, against spontaneous ones inferred from Y-doped HfO2 films: 12% off on 3 values (mark 20%). This met our marks. That polarisation, against √3 times the remanent one of (111) HfO2 films with Ce, Y or Zr: 2.1 times as large on 5 values (mark 20%); the changes are 46% off; 2 of 2 go the right way. This missed our marks. A remanent value counts only the part of a film that is polar and switches."], "members": [{"member": "HfO2", "r²SCAN+rVV10": 55.7, "r²SCAN": 54.3, "PBEsol": 55.9, "LDA": 57.5}, {"member": "ZrO2", "r²SCAN+rVV10": 55.6, "r²SCAN": 54.3, "PBEsol": 56.0, "LDA": 56.6}], "agreement": {"margin": 0.3, "all methods": {"on_each_member's_sign": {"agree": 2, "disagree": 0}, "on_each_pair's_order": {"agree": 0, "disagree": 0, "too_close_to_tell": 1}}, "r²SCAN against r²SCAN+rVV10": {"on_each_member's_sign": {"agree": 2, "disagree": 0}, "on_each_pair's_order": {"agree": 0, "disagree": 0, "too_close_to_tell": 1}, "mean_difference": -1.35, "mean_absolute_difference_as_percent_of_the_mean_size": 2.4, "mean_absolute_difference_in_changes_between_members_as_percent_of_their_mean_size": null}, "PBEsol against r²SCAN+rVV10": {"on_each_member's_sign": {"agree": 2, "disagree": 0}, "on_each_pair's_order": {"agree": 0, "disagree": 0, "too_close_to_tell": 1}, "mean_difference": 0.3, "mean_absolute_difference_as_percent_of_the_mean_size": 0.5, "mean_absolute_difference_in_changes_between_members_as_percent_of_their_mean_size": null}, "LDA against r²SCAN+rVV10": {"on_each_member's_sign": {"agree": 2, "disagree": 0}, "on_each_pair's_order": {"agree": 0, "disagree": 0, "too_close_to_tell": 1}, "mean_difference": 1.4, "mean_absolute_difference_as_percent_of_the_mean_size": 2.5, "mean_absolute_difference_in_changes_between_members_as_percent_of_their_mean_size": null}}}, {"quantity": "the polarisation that reverses across the cation planes, in μC/cm²", "methods_and_checks": ["DFT, from structures that the learned potential PET-MAD proposed. Each semilocal functional has its own relaxations, and any other method is a single point on those of r²SCAN+rVV10. A film is a bulk cell, strained from its own composition's stress-free polar phase. The nearest checks against measurements follow, for r²SCAN+rVV10. The polarisation by the tetragonal route, against spontaneous ones inferred from Y-doped HfO2 films: 12% off on 3 values (mark 20%). This met our marks. That polarisation, against √3 times the remanent one of (111) HfO2 films with Ce, Y or Zr: 2.1 times as large on 5 values (mark 20%); the changes are 46% off; 2 of 2 go the right way. This missed our marks. A remanent value counts only the part of a film that is polar and switches."], "members": [{"member": "HfO2", "r²SCAN+rVV10": 67.6, "r²SCAN": 68.3, "PBEsol": 67.4, "LDA": 67.9}, {"member": "ZrO2", "r²SCAN+rVV10": 65.9, "r²SCAN": 66.6, "PBEsol": 66.0, "LDA": 67.5}], "agreement": {"margin": 0.3, "all methods": {"on_each_member's_sign": {"agree": 2, "disagree": 0}, "on_each_pair's_order": {"agree": 1, "disagree": 0}}, "r²SCAN against r²SCAN+rVV10": {"on_each_member's_sign": {"agree": 2, "disagree": 0}, "on_each_pair's_order": {"agree": 1, "disagree": 0}, "mean_difference": 0.7, "mean_absolute_difference_as_percent_of_the_mean_size": 1.0, "mean_absolute_difference_in_changes_between_members_as_percent_of_their_mean_size": 0.0}, "PBEsol against r²SCAN+rVV10": {"on_each_member's_sign": {"agree": 2, "disagree": 0}, "on_each_pair's_order": {"agree": 1, "disagree": 0}, "mean_difference": -0.05, "mean_absolute_difference_as_percent_of_the_mean_size": 0.2, "mean_absolute_difference_in_changes_between_members_as_percent_of_their_mean_size": 17.6}, "LDA against r²SCAN+rVV10": {"on_each_member's_sign": {"agree": 2, "disagree": 0}, "on_each_pair's_order": {"agree": 1, "disagree": 0}, "mean_difference": 0.95, "mean_absolute_difference_as_percent_of_the_mean_size": 1.4, "mean_absolute_difference_in_changes_between_members_as_percent_of_their_mean_size": 76.5}}}]}